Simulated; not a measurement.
{"formula": "Ti8PtSn2", "space_group": "C2/m", "property": "plasma frequency and Fermi velocity", "method": {"name": "r²SCAN", "program": "The DFT code and BoltzTraP2 26.3.1", "known_error": "In our tests on 28 metals, its plasma frequencies missed the measured ones by 13% in the median and were mostly too high, most of all in the magnets Fe and FeSn, at 1.7 and 2.6 times the measured."}, "notes": ["BoltzTraP2 interpolated the bands from 854 irreducible k-points. The sums over the Fermi surface are at 300 K, without spin–orbit coupling. The plasma frequency is Drude's, unscreened. All electrons are taken to have one mean free path λ, which isn't calculated. Correlations that make electrons heavier are left out.", "These are the figures of the magnetic order that is given, and can change much with that order.", "The remaining notes are on the crystal's structure and ground state.", "r²SCAN can give a metal moments that are too large, or that the real one lacks, and can choose the wrong order."], "structure": {"cell": {"a": 15.506, "b": 4.704, "c": 5.328, "beta": 94.32}, "sites": [["Ti", "4i", 0.086, 0, 0.5534], ["Ti", "4i", 0.1613, 0, 0.1104], ["Ti", "4i", 0.2665, 0, 0.6631], ["Ti", "4i", 0.4568, 0, 0.7265], ["Pt", "2a", 0, 0, 0], ["Sn", "4i", 0.3478, 0, 0.1999]], "relaxed_in": "r²SCAN", "starting_structure": "a calculated one from the Alexandria database"}, "values": {"plasma_frequency_eV": 1.72, "rms_fermi_velocity_1e5_m_per_s": 1.5, "resistivity_times_mean_free_path_1e-16_ohm_m2": 27.5, "lowest_plasma_frequency_eV": 1.62, "highest_plasma_frequency_eV": 1.83, "resistivity_times_mean_free_path_along_best_axis_1e-16_ohm_m2": 26.0, "resistivity_times_mean_free_path_along_worst_axis_1e-16_ohm_m2": 30.1}, "ground_state": {"method": "r²SCAN", "program": "dft", "energy_above_hull_meV_per_atom": 87, "magnetic_order": "antiferromagnetic"}, "notes_on_the_results": {"notes": ["The plasma frequency is 1.83 eV at 15° from [10−1], 1.71 along b and 1.62 at 33° from the normal to the ab plane, with a root mean square of 1.72. On their own k-mesh, these sums have 0.89 states per eV and atom at the Fermi level.", "The resistivity times λ is 26.0 × 10⁻¹⁶ Ω m² at 31° from [10−1], 26.6 along b and 30.1 at 21° from [101], with a harmonic mean of 27.5."]}, "run_times": {"this_property": ["r²SCAN single point with band energies, 6 runs (11 atoms, 480 k-points, spin-polarised): from 39 s (bands at 112 k-points) to 88 s (bands at 320 k-points) on 16 vCPUs (AMD EPYC), summing to 6.7 min.", "BoltzTraP2, band interpolation and Boltzmann transport, 3 runs (11 atoms, 14 bands): from 5 s (112 irreducible k-points) to 7 s (854 irreducible k-points) on 4 vCPUs (Intel Xeon), summing to 17 s.", "Together these used 1.8 vCPU-hours."]}}